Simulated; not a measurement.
{"molecule": "ZnMe(OCH2CF3)", "what": "The cross section and rate for the ionisation of methyl(2,2,2-trifluoroethoxo)zinc by electrons, with its polarisability, in the gas", "formula": "C3H5F3OZn", "ligands": {"Me": "methyl", "OCH2CF3": "2,2,2-trifluoroethoxo"}, "about": "Each species is calculated as one molecule in vacuum, in its lowest form found. Molecules are chosen to fill series, and some have never been made.", "series": ["The ions of ZnMeX, in the gas"], "method": {"structure": "The lowest form found of the neutral, a singlet, from starts that the learned potential OrbMol-v2 proposed. It was relaxed in ωB97X-D3(BJ), in PySCF.", "cross_section": "The binary-encounter-Bethe (BEB) model of Kim and Rudd (Phys. Rev. A 50, 3954), a formula with no fitted constant, on the binding and kinetic energies of Hartree–Fock orbitals from PySCF 2.15.1. Those are in def2-TZVP. The level with the largest share (94%) of the orbital that ωB97X-D3(BJ)'s ion lacks is moved to ωB97M-V's vertical ionisation energy, as is any that lies above that, and the others keep Hartree–Fock's energies, which are often too deep. The rates depend strongly on those levels, so they're rougher than the peak. It's the total over all the ions that a collision gives, but leaves out excitation followed by autoionisation. Orbitals of like energies are listed together. Atoms beyond Ne have that basis uncontracted, and SBKJC core potentials, after Huo and Kim (Chem. Phys. Lett. 319, 576). Ionisation from those cores is left out.", "on_G₀W₀'s_levels": "The same sum, on ωB97X-D3(BJ)'s orbitals in that basis, with their binding energies from PySCF's G₀W₀ (density-fitted, by analytic continuation), and with no level moved. Each estimates a band of the photoelectron spectrum, without spin–orbit coupling, though beyond about 20 eV a real band often breaks up into satellites. Levels that DFT puts deeper than 40 eV only keep DFT's energies, and are marked so. A level's make-up is Löwdin's, in the free atoms' orbitals.", "dipole_and_polarisability": "ωB97M-V without its VV10 term, in PySCF, with all electrons in x2c-TZVPPall and diffuse functions. The polarisability is the electronic part alone, from the dipole in small static fields."}, "checks_against_measurements": ["On 13 measured peak cross sections of main-group molecules (etchants, CO2 and halides of Si, Ga, Ge and Sn), BEB on Hartree–Fock's levels is off by a mean of 1.54 Å² (20.6%), and it misses the limits that were set beforehand (20% in values, 50% in their differences, and 85% of those with the right sign). Its mean signed error is -9.8%, and its largest is 3.71 Å². Its differences between related molecules are 38% off, and 10 of the 11 that are clearly not zero have the right sign. On those 13, BEB on G₀W₀'s levels is off by 22.7%, and misses the limits too. On 7 more (alcohols, oxides of nitrogen and C2H2), which are too few to judge, the two are off by 12.5% and 20.6%, or 16.1% and 19.5% with a rough value for SiMe4.", "The rates, and the cross sections away from the peak, aren't checked.", "On 240 measured photoelectron bands up to 20 eV, of 50 small closed-shell molecules with no metal (matched in order), G₀W₀ is off by a mean of 0.24 eV (1.6%) and at most 1.0 eV, which passes the limit of 3% that was set beforehand. On 58 measured first bands of closed shells, many with heavy atoms, G₀W₀ is off by a mean of 0.15 eV (1.3%) and at most 0.5 eV, which passes the limit of 3% that was set beforehand. Radicals' aren't checked.", "On 16 measured polarisabilities (of hydrides, halides, three metallocenes and OsO4), ωB97M-V is off by a mean of 0.31 Å³ (3.6%), which passes the limit of 6% that was set beforehand, as do its trends. It had no case like this one, so this counts as unchecked."], "vertical_ionisation_energy_eV": {"ωB97M-V": 10.14, "PBE0-D3(BJ)": 9.93, "r²SCAN-D4": 9.75, "B2GP-PLYP-D3(BJ)": 10.23}, "Hartree–Fock_orbitals_[binding_eV,kinetic_eV,electrons]": [[11.2, 32.9, 2], [11.9, 59.5, 2, "moved to the ionisation energy"], [12.4, 62.1, 2], [14.7, 29.3, 4], [16.1, 73.3, 2], [16.3, 58.0, 2], [16.9, 51.1, 2], [17.8, 94.0, 2], [18.2, 88.7, 4], [19.4, 84.1, 4], [20.7, 129.4, 2], [21.7, 209.3, 2], [21.9, 285.9, 8], [22.4, 84.8, 4], [24.7, 63.8, 2], [25.1, 51.8, 2], [28.0, 63.5, 2], [35.9, 69.3, 2], [44.4, 105.3, 4], [47.0, 91.4, 2], [106.4, 151.1, 6], [158.7, 79.2, 2], [306.3, 436.0, 4], [312.9, 436.5, 2], [558.6, 794.4, 2], [716.7, 1013.4, 6]], "BEB_cross_section_Å²": {"12 eV": 0.242, "15 eV": 0.969, "20 eV": 2.9, "30 eV": 6.83, "50 eV": 11.0, "70 eV": 12.6, "100 eV": 13.2, "200 eV": 11.8, "500 eV": 7.72, "1000 eV": 4.94}, "its_peak": {"eV": 101, "Å²": 13.2}, "BEB_rate_coefficient_for_Maxwellian_electrons_m³_per_s": {"kT = 2 eV": {"value": 1.6e-16, "with_the_methods'_highest_and_lowest_ionisation_energies": [1.5e-16, 1.8e-16]}, "kT = 3 eV": {"value": 1.5e-15, "with_the_methods'_highest_and_lowest_ionisation_energies": [1.4e-15, 1.6e-15]}, "kT = 5 eV": {"value": 1.1e-14, "with_the_methods'_highest_and_lowest_ionisation_energies": [1.1e-14, 1.1e-14]}, "kT = 10 eV": {"value": 6.8e-14, "with_the_methods'_highest_and_lowest_ionisation_energies": [6.8e-14, 6.9e-14]}}, "on_G₀W₀'s_levels": {"G₀W₀_levels_[binding_eV,kinetic_eV,electrons,make-up]": [[10.5, 64.0, 2, "75% O 2p"], [10.7, 54.3, 2, "51% O 2p, 32% C 2p"], [11.4, 51.5, 2, "43% C 2p, 21% O 2p"], [14.0, 39.0, 2, "56% C 2p, 37% H 1s"], [14.0, 45.7, 2, "53% C 2p, 36% H 1s"], [14.5, 82.2, 2, "49% F 2p, 24% C 2p"], [15.1, 92.0, 2, "73% F 2p"], [15.2, 84.0, 4, "57% F 2p"], [15.9, 98.2, 2, "81% F 2p"], [16.2, 76.3, 2, "57% F 2p, 22% C 2p"], [17.0, 92.0, 4, "85% F 2p"], [17.4, 257.5, 4, "83% Zn 3d"], [17.4, 296.9, 4, "97% Zn 3d"], [17.6, 225.6, 2, "71% Zn 3d"], [18.9, 81.6, 2, "32% F 2p, 25% C 2p"], [20.3, 75.4, 4, "71% F 2p"], [22.2, 39.6, 2, "52% C 2s, 39% H 1s"], [22.2, 69.3, 2, "44% F 2p"], [24.7, 64.5, 2, "30% C 2s, 20% F 2p"], [30.6, 69.3, 2, "62% O 2s"], [38.3, 105.6, 4, "82% F 2s"], [40.9, 89.6, 2, "68% F 2s, 20% C 2s"], [90.7, 150.5, 6, "100% Zn 3p", "DFT's"], [138.0, 78.8, 2, "99% Zn 3s", "DFT's"], [280.4, 435.6, 4, "100% C 1s", "DFT's"], [286.3, 435.9, 2, "100% C 1s", "DFT's"], [522.4, 793.9, 2, "100% O 1s", "DFT's"], [674.8, 1012.8, 6, "100% F 1s", "DFT's"]], "BEB_cross_section_Å²": {"12 eV": 0.27, "15 eV": 1.08, "20 eV": 3.48, "30 eV": 7.96, "50 eV": 12.6, "70 eV": 14.3, "100 eV": 15.0, "200 eV": 13.4, "500 eV": 8.81, "1000 eV": 5.64}, "its_peak": {"eV": 102, "Å²": 15.0}, "BEB_rate_coefficient_for_Maxwellian_electrons_m³_per_s": {"kT = 2 eV": 1.8e-16, "kT = 3 eV": 1.7e-15, "kT = 5 eV": 1.3e-14, "kT = 10 eV": 7.9e-14}, "agreement": "Its first level, at 10.46 eV, is 3% above ωB97M-V's vertical ionisation energy. Its peak is 13% above that on Hartree–Fock's levels, and its rate at kT = 3 eV is 15% above theirs."}, "in_ωB97M-V": {"dipole_moment_D": 1.63, "mean_polarisability_Å³": 10.1}, "atoms_in_ωB97X-D3(BJ)_Å": "Zn 0.000 0.000 0.000; C 0.309 -1.879 0.267; H 0.410 -2.099 1.341; H -0.525 -2.479 -0.129; H 1.233 -2.202 -0.237; F 1.399 2.838 1.651; C 0.072 2.653 1.769; F -0.395 3.554 2.649; F -0.091 1.418 2.335; C -0.658 2.727 0.435; O -0.266 1.726 -0.438; H -0.436 3.725 0.013; H -1.739 2.700 0.677", "run_times": ["ωB97X-D3(BJ) relaxations of a neutral species, with its vibrations, and its single points in four functionals and with spin–orbit coupling, and its ions at that structure, its Hartree–Fock orbitals and its dipole in small fields, in PySCF (13 atoms): 654 s on 8 vCPUs (AMD EPYC).", "ωB97X-D3(BJ) single points of a neutral and its cation, with the neutral's Hartree–Fock orbitals and G0W0 levels, in PySCF (13 atoms): 128 s on 8 vCPUs (AMD EPYC)."]}